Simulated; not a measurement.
{"formula": "Pt9Sn2Bi", "space_group": "P4/mmm", "property": "Bader charges", "method": {"name": "r²SCAN, with Bader's analysis of the density", "program": "our DFT code", "known_error": "In our tests on over 100 crystals, our DFT code's and VASP's mean charges of an element differed by 0.01 e in the median, and by about 0.3 e at most, in perchlorates, where our DFT code's match a calculation with all the electrons."}, "notes": ["Sites are numbered by element in the order of the structure's list, and are given only where an element's atoms differ by 0.05 e or more.", "A Bader charge is not an oxidation state: in a salt it's usually smaller, and in an alloy it also counts how the atoms share the space.", "Our own script averages the atoms' charges, and gives any maximum of the density on a bond between two like atoms of a non-metal or metalloid to those atoms.", "Electrons between the atoms, as in an electride, count as an atom's unless the density has a maximum there.", "The values leave out spin–orbit coupling."], "values": {"mean_charges_e": {"Pt": -0.39, "Sn": 1.25, "Bi": 1.03}, "charges_of_unlike_sites_e": {"Pt1": -0.39, "Pt2": -0.43, "Pt3": -0.38, "Pt4": -0.38}, "mean_basin_volumes_Å3": {"Pt": 17.5, "Sn": 13.6, "Bi": 16.8}}, "structure": {"cell": {"a": 4.068, "c": 12.156}, "sites": [["Pt", "1a", 0, 0, 0], ["Pt", "2e", 0, 0.5, 0.5], ["Pt", "2g", 0, 0, 0.3361], ["Pt", "4i", 0, 0.5, 0.1756], ["Sn", "2h", 0.5, 0.5, 0.3377], ["Bi", "1c", 0.5, 0.5, 0]], "relaxed_in": "r²SCAN", "starting_structure": "a calculated one from the Alexandria database"}, "ground_state": {"method": "r²SCAN", "program": "our DFT code", "energy_above_hull_meV_per_atom": 66, "magnetic_order": "none"}, "notes_on_the_results": {"notes": ["The remaining notes are on the crystal's structure and ground state.", "Spin–orbit coupling takes the ground state's density of states at the Fermi level from 0.30 to 0.37 per eV per atom."]}, "run_times": {"this_property": ["Our DFT code, r²SCAN single point with Bader charges (12 atoms, 432 k-points): 40 s on 4 vCPUs (Intel Xeon)."]}}